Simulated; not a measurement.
{"formula": "YIrSn", "space_group": "P-62m", "property": "relaxed structure and formation energy", "method": {"name": "r²SCAN", "program": "our DFT code", "known_error": "On alloys and other crystals with few anions or none in our tests, it missed measured formation enthalpies by 0.05 eV per atom and volumes by 1.5% on average. Its competing phases and elements may have used any of our builds. Put on one zero, their energies agreed within 0.13 meV per atom in nine of ten, but about one magnetic run in fifty ended in another state."}, "notes": ["A learned potential took the relaxation's first steps, and DFT finished it. No distortion of lower symmetry was looked for, except any that an order of spins or orbitals brings, so the crystal may be unstable against one.", "The values with spin–orbit coupling rest on a further run, with no atom moved. All the others leave it out. In our tests on six compounds, our DFT code and VASP differed by 0.01 eV per atom on average in the coupling's effect on the formation energy.", "The hull is built from a list of measured and predicted phases of these elements, in the same method. Most of those were relaxed by a learned potential and then loosely by DFT, which in a few left the potential's cell as it was.", "In our tests the cohesive energies of 22 transition metals missed by 0.4 eV per atom on average, and a compound carries its elements' errors in proportion.", "The states at the Fermi level are averaged over about 0.1 eV.", "A label such as Ir1 counts that element's sites, in the structure's order.", "The formation energy is relative to hcp Y (ferromagnetic in r²SCAN, unlike the real metal; the moments lower that metal by about 40 meV per Y atom), fcc Ir and grey Sn.", "r²SCAN puts grey tin, the reference for Sn, about 0.1 eV per atom too far below white tin, the metal (against the real difference in Mehl et al., arXiv:2010.07168). So a metal's formation energy can be about 0.1 eV too high for each Sn atom, as our fit to measured intermetallics also finds, with a wide scatter. That changes its energy above the hull only where elemental Sn is a competing phase."], "values": {"formation_energy_eV_per_atom": -0.911, "energy_above_hull_meV_per_atom": 0, "cohesive_energy_eV_per_atom": 5.75, "band_gap_eV": 0.0, "states_at_fermi_level_per_eV_per_atom": 0.67, "unenhanced_sommerfeld_coefficient_mJ_per_K2_per_mol_of_atoms": 1.57, "density_g_per_cm3": 10.5, "volume_Å3_per_atom": 21.07, "magnetic_order": "none", "formation_energy_with_spin_orbit_eV_per_atom": -0.9, "band_gap_with_spin_orbit_eV": 0.0, "states_at_fermi_level_with_spin_orbit_per_eV_per_atom": 0.64, "dimensions_of_bonding": 3, "is_polar": false, "nearest_neighbours_Å": {"Ir–Sn": 2.76, "Y–Ir": 3.0}, "neighbours": {"Y": "5 Ir (4 at 3.00 and 1 at 3.04 Å) and 6 Sn (2 at 3.17 and 4 at 3.30 Å)", "Ir1": "6 Sn at 2.76 Å and 3 Y at 3.04 Å", "Ir2": "3 Sn at 2.81 Å and 6 Y at 3.00 Å", "Sn": "4 Ir (2 at 2.76 and 2 at 2.81 Å), 6 Y (2 at 3.17 and 4 at 3.30 Å) and 2 Sn at 3.37 Å"}, "shortest_distances_of_other_pairs_Å": {"Y–Y": 3.91, "Ir–Ir": 3.91}, "lowest_mixture_of_other_formulas": [{"formula": "Y2IrSn2", "space_group": "C2/m", "share_of_atoms": 0.513, "formation_energy_eV_per_atom": -0.893, "structure_is_from": "OQMD"}, {"formula": "Y2Ir3Sn5", "space_group": "Cmc2_1", "share_of_atoms": 0.256, "formation_energy_eV_per_atom": -0.681, "structure_is_by_analogy": true}, {"formula": "YIr2", "space_group": "Fd-3m", "share_of_atoms": 0.231, "formation_energy_eV_per_atom": -0.872, "structure_is_from": "the Materials Project"}], "energy_above_that_mixture_meV_per_atom": -77}, "structure": {"cell": {"a": 7.484, "c": 3.91}, "sites": [["Y", "3f", 0.4058, 0, 0], ["Ir", "1a", 0, 0, 0], ["Ir", "2d", "1/3", "2/3", 0.5], ["Sn", "3g", 0.74, 0, 0.5]], "relaxed_in": "r²SCAN", "before_relaxation": {"source": "a calculated one from the Open Quantum Materials Database", "space_group": "P-62m", "cell": {"a": 7.548, "c": 3.905}, "sites": [["Y", "3f", 0.4057, 0, 0], ["Ir", "1a", 0, 0, 0], ["Ir", "2d", "1/3", "2/3", 0.5], ["Sn", "3g", 0.7391, 0, 0.5]]}}, "notes_on_the_results": {"notes": ["Another structure of this formula, one from the Materials Project in space group Pnma, lies 4 meV per atom above the crystal, which counts as a tie, and has nearly the same volume.", "The relaxed crystal is itself among the listed phases, one built by analogy with a form of TbIrSn.", "No lower state came from starting with parallel or opposed spins."]}, "run_times": {"relaxation_and_ground_state": ["The learned potential PET-MAD, first guess at the structure, which DFT may not use (9 atoms): 12 s on 4 vCPUs (AMD EPYC).", "Our DFT code, r²SCAN single point, 10 runs (9 atoms): from 11 s (225 k-points, light settings) to 22 s (225 k-points, spin-polarised, light settings) on 4 vCPUs (AMD EPYC), summing to 2.9 min.", "Our DFT code, r²SCAN single point, 3 runs (18 atoms, spin-polarised, light settings): from 19 s (5×5×5 k-mesh) to 39 s (162 k-points) on 16 vCPUs (AMD EPYC), summing to 79 s.", "Our DFT code, r²SCAN relaxation (9 atoms, 250 k-points, 4 steps): 20 s on 4 vCPUs (AMD EPYC).", "Our DFT code, r²SCAN relaxation (9 atoms, 637 k-points, 8 steps): 23 s on 16 vCPUs (AMD EPYC).", "Our DFT code, r²SCAN single point with band energies (9 atoms, 270 k-points, bands at 128 k-points): 15 s on 16 vCPUs (AMD EPYC).", "Our DFT code, r²SCAN single point with density of states (9 atoms, 128 k-points, 1,024-point k-mesh for the density of states): 24 s on 4 vCPUs (AMD EPYC).", "Our DFT code, r²SCAN+SOC single point with density of states (9 atoms, 128 k-points, 1,024-point k-mesh for the density of states): 28 s on 16 vCPUs (AMD EPYC).", "Together these used 54 vCPU-minutes."]}}